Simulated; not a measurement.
{"formula": "Dy3Ga5O12", "space_group": "Ia-3d", "property": "relaxed structure and ground state", "method": {"name": "r²SCAN+rVV10", "program": "our DFT code", "in_general": "The crystal is relaxed with density functional theory in our DFT code, a plane-wave PAW code, using r²SCAN+rVV10, with spin. That is r²SCAN, a meta-GGA functional, with the nonlocal rVV10 term for dispersion forces. DFT starts from a learned potential's guess (PET-MAD or PET-OMat) where that lies near the starting structure, and from the starting structure too where the guess goes far. A few collinear magnetic orders are tried wherever a moment survives, and the relaxation keeps the starting symmetry unless such an order lowers it. All this is at 0 K, for perfectly ordered crystals, without zero-point energy, spin–orbit coupling or a Hubbard U.", "caveats": ["Holding 4f in the core leaves false steps in formation energy. Beyond La's own error against measurement, our sesquioxides in plain r²SCAN are bound too weakly by 0.4 eV for each Pr, 0.25 for Nd and 0.1 for Sm, and too strongly by up to 0.1 for Tb to Er and 0.2 for Tm.", "The steps are smaller in alloys. The energy above competing phases mostly cancels these steps. A frozen 4f shell overstates the lanthanides' contraction. In our r²SCAN tests against measured cells, insulators' volumes were typically 2% too large with Pr or Nd and 1 to 2% too small with Dy to Tm, against 0.5% too large with Y, La or Lu.", "Our PAW files hold the 4f electrons of Dy in the core, as those of a trivalent ion, so its 4f moments and levels are left out unless a method treats that shell by name."]}, "notes": ["Dy is calculated as trivalent, with its 4f electrons held in the core, so their moment and levels are left out. Its PAW file is pslibrary's, regenerated by Quantum ESPRESSO 7.5's atomic code with an added f projector that was set by agreement with VASP.", "Holding 4f in the core leaves false steps in formation energy. Beyond La's own error against measurement, our sesquioxides in plain r²SCAN are bound too weakly by 0.4 eV for each Pr, 0.25 for Nd and 0.1 for Sm, and too strongly by up to 0.1 for Tb to Er and 0.2 for Tm. Gd's and Lu's, with 4f in the valence, are 0.15 and 0.2 too weak on that scale. The steps are smaller in alloys. The energy above competing phases mostly cancels these steps. A frozen 4f shell overstates the lanthanides' contraction. In our r²SCAN tests against measured cells, insulators' volumes were typically 2% too large with Pr or Nd and 1 to 2% too small with Dy to Tm, against 0.5% too large with Y, La or Lu."], "values": {"volume_Å3_per_atom": 11.44, "density_g_per_cm3": 7.46, "band_gap_eV": 4.21, "least_direct_gap_eV": 4.21, "magnetic_order_without_4f_moments": "none"}, "structure": {"cell": {"a": 12.232}, "sites": [["Dy", "24c", 0.125, 0, 0.25], ["Ga", "16a", 0, 0, 0], ["Ga", "24d", 0.375, 0, 0.25], ["O", "96h", 0.0277, 0.056, 0.6498]], "relaxed_in": "r²SCAN+rVV10", "starting_structure": "a measured one from the Crystallography Open Database", "before_relaxation": {"space_group": "Ia-3d", "cell": {"a": 12.306}, "sites": [["Dy", "24c", 0.125, 0, 0.25], ["Ga", "16a", 0, 0, 0], ["Ga", "24d", 0.375, 0, 0.25], ["O", "96h", 0.0278, 0.0549, 0.6499]]}}, "measured": ["Measured at 300 K: a = 12.306 Å (Patzke et al., Zeitschrift für Kristallographie - New Crystal Structures 214, 143, 1999; COD 8101510). The relaxed volume is 1.8% smaller. In the measured cell, the relaxed fractional coordinates put every atom within 0.02 Å of its measured place."], "notes_on_the_results": {"notes": ["Relaxed Dy₃Ga₅O₁₂: space group Ia-3d, 80 atoms in the primitive cell, 11.44 Å³ per atom, 7.46 g/cm³", "Neighbours: Dy has 8 O (4 at 2.34 and 4 at 2.42 Å). Ga1 has 6 O at 1.99 Å [GaO₆ octahedron, angles 84 to 96°]. Ga2 has 4 O at 1.84 Å [GaO₄ tetrahedron, angles 99 to 115°]. O has 2 Ga at 1.84 and 1.99 Å (127° apart) and 2 Dy at 2.34 and 2.42 Å. The shortest Dy–Ga distance is 3.06 Å, Ga–Ga 3.42 Å and Dy–Dy 3.75 Å.", "Formation energy: −2.905 eV per atom, from hcp Dy (space group P6_3/mmc; taken without spin, though weak 5d moments would lower it by about 20 meV per atom), α-Ga (space group Cmce) and O₂ molecules.", "Magnetism: no moments survive from a start with parallel spins. Dy's 4f moment is left out, since its 4f electrons are held in the core.", "Band gap (r²SCAN+rVV10): 4.21 eV, direct, at Γ."]}, "run_times": {"this_calculation": ["The learned potential PET-OMat, first guess at the structure, which DFT may not use (80 atoms): 10 s on 4 vCPUs (AMD EPYC).", "Our DFT code, r²SCAN+rVV10 single point, 2 runs (80 atoms): 15 s (3×3×3 k-mesh, spin-polarised) and 21 s (4×4×4 k-mesh) on 16 vCPUs (AMD EPYC).", "Our DFT code, r²SCAN+rVV10 relaxation (80 atoms, 3×3×3 k-mesh, 7 steps): 17 s on 16 vCPUs (AMD EPYC).", "Our DFT code, r²SCAN+rVV10 single point with band energies, 3 runs (80 atoms, 3×3×3 k-mesh): from 14 s to 39 s (both of those: bands at 8 k-points) on 16 vCPUs, summing to 73 s.", "Together these used 34 vCPU-minutes."]}}